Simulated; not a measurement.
{"formula": "Ba4Zr3O10", "space_group": "I4/mmm", "property": "point defect", "of": {"defect": "Zr on Ba's site", "site": ["Ba", "4e", 0, 0, 0.2963]}, "method": {"name": "DD-RSH-CAM supercell at one k-point, with the atoms held where r²SCAN left them after a search in PBEsol, and corrected for its size", "program": "VASP 6.6.1, with our DFT code for the band gap and the permittivities, and pydefect 0.10.1 for the correction", "known_error": "This sort of defect wasn't checked systematically, but donors' levels deeper than 0.1 eV were 0.4 eV from measured ones on average, and anion vacancies' 0.2 eV."}, "notes": ["VASP then ran DD-RSH-CAM on four of the defect's structures and on the perfect cell, with the atoms held. Those are the states that were stable in r²SCAN or might become so, with any other spin that lay lowest in PBEsol but that neither of the two could hold, and the hybrid hasn't tested any other charge. The valence-band top is the perfect cell's highest level, moved by r²SCAN's step from its k-point to the true top, and the gap of 5.9 eV is DD-RSH-CAM's by our DFT code. DD-RSH-CAM's share of exact exchange falls from 100% at short range to 23% at long range, which is the inverse of the crystal's electronic permittivity, and is half way between at 0.3 Å. Where a band edge is made of d levels whose shell isn't full, DD-RSH-CAM's gap can be far too wide: by 1 to 3 eV in the monoxides from MnO to NiO (Liu et al., 2020, J. Phys.: Condens. Matter 32, 015502). In our tests it is 0.7 eV too wide in TiO₂, whose shell is empty, and in LiCoO₂, whose cobalt has no moment, it is 6.5 eV where HSE06 gives 4.2.", "Each charge's spin was chosen at a k-point that splits degenerate levels, and in PBEsol unless another came close there, so a higher one may be the true one. Only the nearest neighbours are listed, so longer bonds may be left out.", "The remaining notes are on the crystal's structure and ground state.", "The gap in r²SCAN is typically 20 to 30% too narrow, by our tests."], "caution": "Some of these results are doubtful; see the notes after them.", "values": {"host_band_gap_eV": 5.9, "stable_charges": [2, 1, 0], "further_charges_may_be_stable": true, "transition_levels": [{"charges": "+2/+1", "above_valence_band_eV": 5.19, "below_conduction_band_eV": 0.72}, {"charges": "+1/0", "above_valence_band_eV": 5.28, "below_conduction_band_eV": 0.62}]}, "structure": {"cell": {"a": 4.204, "c": 30.258}, "sites": [["Ba", "4e", 0, 0, 0.2963], ["Ba", "4e", 0, 0, 0.4311], ["Zr", "2a", 0, 0, 0], ["Zr", "4e", 0, 0, 0.1399], ["O", "4c", 0, 0.5, 0], ["O", "4e", 0, 0, 0.0695], ["O", "4e", 0, 0, 0.2089], ["O", "8g", 0, 0.5, 0.139]], "relaxed_in": "r²SCAN", "starting_structure": "a calculated one from the Alexandria database"}, "ground_state": {"method": "r²SCAN", "program": "our DFT code", "energy_above_hull_meV_per_atom": 0, "magnetic_order": "none"}, "notes_on_the_results": {"notes": ["Charges from +2 to 0 were calculated, in a supercell of 85 atoms whose images lie 9.4 Å apart. There, at one mean-value k-point, away from Γ, VASP relaxed 14 defect structures with PBEsol, and then, with r²SCAN, the best at each charge that the defect held. A relaxation stops, often at its first step in the second functional, once it is predicted to gain under 4 meV more in the first or 8 meV in the second, and that gain is counted. One that runs out of steps may have up to 50 meV left. The size correction (after Kumagai and Oba) uses a static permittivity of 28 to 47 by axis. Of two sites it is on the one that is lowest at a charge of +2, by 1.52 eV in PBEsol. Its other charges were started only there, and on another site its levels may differ.", "As the Fermi level rises through the gap, the defect's charge goes from +2 to +1, then 0. (+2/+1) lies 5.19 eV above the valence-band top and 0.72 eV below the conduction-band bottom. (+1/0) lies 5.28 eV above the valence-band top and 0.62 eV below the conduction-band bottom. No negative state was found to be stable in the gap.", "Counting from the valence-band top, the study from r²SCAN's energies, in HSE06's gap of 4.7 eV, has (+2/0) at 4.56 eV. That puts (+2/0) 0.13 eV below HSE06's conduction-band bottom.", "At a charge of +2, it has 5 O at 1.96 to 2.18 Å, where Ba had 9 O at 2.64 to 2.98 Å (of which 4 O are now 3.39 Å away), and lies 0.4 Å off the site, and 4 O atoms have moved 0.8 Å towards the defect's site. At a charge of +1, with one unpaired electron and 78% of the atoms' spin on one Zr, it has 4 O at 2.02 to 2.30 Å, where Ba had 9 O at 2.64 to 2.98 Å (of which 5 O are now 3.35 to 3.83 Å away), and lies 0.9 Å off the site. At a charge of 0, it has 4 O at 2.05 to 2.34 Å, where Ba had 9 O at 2.64 to 2.98 Å (of which 5 O are now 3.55 to 4.03 Å away), and lies 1.0 Å off the site.", "At a charge of +2, DD-RSH-CAM leaves a force of 0.8 eV/Å, net of any in the perfect cell, on an atom, so that state might gain up to some tenths of an eV by relaxing.", "Where Zr has a partly filled d or f shell, its levels are less sure, since its structures and spins come from semilocal functionals, and a hybrid too can misplace such a shell. No run was made at a negative charge, since the search stops where PBEsol shows no level of the defect's own for more electrons, so such a state isn't ruled out.", "The charge +1 is stable by only 0.04 eV, which is within this method's error, so it may not be stable at all."]}, "run_times": {"this_property": ["Our DFT code, r²SCAN DFPT permittivity and Born charges with their ground state (17 atoms, 49 k-points, further k-points of its own for the field's response): 11 s on 16 vCPUs (AMD EPYC).", "Our DFT code, RPA@r²SCAN dielectric matrix at one q-point with its ground state (17 atoms, 9 k-points, 1,116 empty bands, 150 eV screening cutoff): 40 s on 16 vCPUs (Intel Xeon).", "Our DFT code, DD-RSH-CAM single point (17 atoms, 25 k-points): 32 s on 16 vCPUs (Intel Xeon).", "Our DFT code, DD-RSH-CAM's screened stand-in single point with band energies (17 atoms, 25 k-points, bands at 3 k-points): 1.7 min on 16 vCPUs (Intel Xeon).", "Our DFT code, r²SCAN single point (17 atoms, 49 k-points): 16 s on 4 vCPUs (Intel Xeon Platinum 8124M).", "Our DFT code, HSE06 single point with band energies (17 atoms, 25 k-points, bands at 3 k-points): 31 s on 16 vCPUs (AMD EPYC).", "Our DFT code, r²SCAN single point with band energies (17 atoms, 81 k-points, bands at 4 k-points): 5 s on 16 vCPUs (AMD EPYC).", "Our DFT code, r²SCAN DFPT Γ-point phonons, permittivity and Born charges with their ground state (17 atoms, 49 k-points, further k-points of its own for the field's response): 30 s on 16 vCPUs (AMD EPYC).", "pydefect, finite-size charge corrections, 20 runs: 2 to 7 s each on 4 vCPUs, summing to 57 s.", "Its runs, timed or not, include those on the perfect crystal, and the semilocal search for the defect's structures."]}}